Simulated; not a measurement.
{"formula": "Th3N4", "space_group": "R-3m", "property": "elastic stiffness", "method": {"name": "r²SCAN, from the stresses under strains of about 1% with the atoms relaxed, at 0 K", "program": "dft", "known_error": "In our tests of r²SCAN on semiconductors and insulators without moments, the bulk modulus was typically 6% from the measured one (167 crystals), and the shear modulus 4%, mostly too high (57)."}, "notes": ["The constants are the independent ones, in Voigt's notation, with x along a and y in the plane of a and b.", "The first three moduli are a polycrystal's, as Hill's means of Reuss's and Voigt's bounds, and they give the sound speeds and the Debye temperature. The hydrostatic bulk modulus is a single crystal's, in the limit of zero pressure. The minimum conductivity is Cahill's estimate of what vibrations alone would carry in the same solid fully disordered, at high temperature, and isn't the crystal's.", "An elastically stable crystal can still have unstable vibrations.", "The values leave out spin–orbit coupling.", "The remaining notes are on the crystal's structure and ground state.", "The gap in r²SCAN is typically 20 to 30% too narrow, by our tests."], "caution": "Some of these results are doubtful; see the notes after them.", "values": {"bulk_modulus_GPa": 155, "shear_modulus_GPa": 51.7, "young_modulus_GPa": 140, "poisson_ratio": 0.35, "elastically_stable": true, "elastic_constants_GPa": {"C11": 288, "C12": 175, "C13": 95.5, "C33": 176, "C44": 69.6, "C14": 41.5}, "density_g_per_cm3": 10.5, "hydrostatic_bulk_modulus_GPa": 146, "bulk_modulus_bounds_GPa": [146, 165], "shear_modulus_bounds_GPa": [38.5, 64.8], "universal_anisotropy_index": 3.5, "bulk_over_shear_modulus": 3.01, "young_moduli_along_x_y_z_GPa": [108, 108, 137], "linear_compressibilities_along_x_y_z_per_TPa": [1.27, 1.27, 4.3], "longitudinal_sound_speed_km_per_s": 4.62, "transverse_sound_speed_km_per_s": 2.22, "mean_sound_speed_km_per_s": 2.49, "debye_temperature_K": 289, "minimum_lattice_thermal_conductivity_W_per_m_K": 0.76}, "measured": ["Measured: density 10.5 g/cm³ (α).", "Measured: density 10400 kg/m³ (hexagonal).", "Measured: density 10.54 g/cm³ (Al4C3 type, 298 K, X-ray density, X-ray powder diffraction)."], "structure": {"cell": {"a": 3.874, "c": 27.468}, "sites": [["Th", "3a", 0, 0, 0], ["Th", "6c", 0, 0, 0.2219], ["N", "6c", 0, 0, 0.1325], ["N", "6c", 0, 0, 0.377]], "relaxed_in": "r²SCAN", "starting_structure": "a measured one from the Crystallography Open Database"}, "ground_state": {"method": "r²SCAN", "program": "dft", "energy_above_hull_meV_per_atom": 0, "magnetic_order": "none"}, "notes_on_the_results": {"notes": ["The crystal is so anisotropic that its polycrystal's shear modulus, and what follows from that, is only a rough guide."]}, "run_times": {"this_property": ["r²SCAN relaxation in a fixed cell for the elastic constants, 4 runs (7 atoms, 200 k-points): from 8 s to 13 s (both of those: 5 steps) on 16 vCPUs (AMD EPYC), summing to 42 s.", "r²SCAN relaxation in a fixed cell for the elastic constants (7 atoms, 200 k-points, 1 step): 10 s on 4 vCPUs (AMD EPYC).", "Together these used 12 vCPU-minutes."]}}